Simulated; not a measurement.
{"formula": "SnSe2", "space_group": "P-3m1", "property": "point defect", "of": {"defect": "Al on Sn's site"}, "method": {"name": "DD-RSH-CAM supercell at one k-point, with the atoms held where r²SCAN+rVV10 left them after a search in PBEsol, and corrected for its size", "program": "VASP 6.6.1, with our DFT code for the band gap and the permittivities, and pydefect 0.10.1 for the correction", "known_error": "Four deep acceptors' levels were 0.4 to 1.2 eV deeper than measured."}, "notes": ["Charges from +1 to −1 were calculated, in a supercell of 54 atoms whose images lie 11.5 Å apart. There, at one mean-value k-point, away from Γ, VASP relaxed eight defect structures with PBEsol, and then, with r²SCAN+rVV10, the best at each charge that the defect held. A relaxation stops, often at its first step in the second functional, once it is predicted to gain under 4 meV more in the first or 8 meV in the second, and that gain is counted. One that runs out of steps may have up to 50 meV left. The size correction (after Kumagai and Oba) uses a static permittivity of 8 to 21 by axis.", "VASP then ran DD-RSH-CAM on four of the defect's structures and on the perfect cell, with the atoms held. Those are the states that were stable in r²SCAN or might become so, and the hybrid hasn't tested any other charge. The valence-band top is the perfect cell's highest level, moved by r²SCAN's step from its k-point to the true top, and the gap of 1.4 eV is DD-RSH-CAM's by our DFT code. These values leave out spin–orbit coupling, which narrows the ground state's gap by 0.03 eV. DD-RSH-CAM's share of exact exchange falls from 100% at short range to 11% at long range, which is the inverse of the crystal's electronic permittivity, and is half way between at 0.4 Å.", "This Al has no valence electron left to give once the defect's charge is −1, so at +1 the further holes are on the host's atoms, some of which may have formed a new bond. Only the nearest neighbours are listed, so longer bonds may be left out."], "caution": "Some of these results are doubtful; see the notes after them.", "values": {"host_band_gap_eV": 1.45, "stable_charges": [1, -1], "transition_levels": [{"charges": "+1/-1", "above_valence_band_eV": 0.57, "below_conduction_band_eV": 0.87}]}, "structure": {"cell": {"a": 3.825, "c": 6.232}, "sites": [["Sn", "1a", 0, 0, 0], ["Se", "2d", "1/3", "2/3", 0.2529]], "relaxed_in": "r²SCAN+rVV10", "starting_structure": "a measured one from the Crystallography Open Database"}, "ground_state": {"method": "r²SCAN+rVV10", "program": "our DFT code", "energy_above_hull_meV_per_atom": 0, "magnetic_order": "none"}, "notes_on_the_results": {"notes": ["As the Fermi level rises through the gap, the defect's charge goes from +1 to −1. (+1/−1) lies 0.57 eV above the valence-band top and 0.87 eV below the conduction-band bottom. It takes more than one electron at once (negative U), and there the charge 0 lies 0.18 eV higher.", "Counting from the valence-band top, the study from r²SCAN+rVV10's energies, in HSE06's gap of 1.3 eV, has (+1/0) unsettled at 0.38 eV; (0/−1) at 0.38 eV. That puts (0/−1) 0.92 eV below HSE06's conduction-band bottom. That study's energy at a charge of 0 isn't plain r²SCAN's, whose self-interaction tends to spread a carrier. The trapped hole's energy is taken from its orbital, as calculated in the same structure without that carrier.", "At a charge of −1, it has 6 Se at 2.59 to 2.63 Å, where Sn had 6 Se at 2.71 Å. At a charge of +1, it has 6 Se at 2.51 to 2.63 Å, where Sn had 6 Se at 2.71 Å, and 2 Se atoms have moved 0.7 to 0.8 Å off their sites.", "With self-interaction taken out, the study in r²SCAN traps a hole 0.38 eV from the valence-band top, at a charge of 0. Methods can differ by half an eV or more on such a carrier, even on one structure.", "The remaining notes are on the crystal's structure and ground state.", "At its size, the gap in r²SCAN+rVV10 is typically 20 to 40% too narrow, by our tests, and can be under half the real one."]}, "run_times": {"this_property": ["Our DFT code, r²SCAN DFPT permittivity and Born charges with their ground state (3 atoms, 320 k-points, 320-point k-mesh for the density and further k-points of its own for the field's response): 39 s on 4 vCPUs (Intel Xeon 6975P-C).", "Our DFT code, RPA@r²SCAN dielectric matrix at one q-point with its ground state (3 atoms, 9 k-points, 709 empty bands, 150 eV screening cutoff): 5 s on 4 vCPUs (AMD EPYC).", "Our DFT code, DD-RSH-CAM single point (3 atoms, 240 k-points): 29 s on 16 vCPUs (Intel Xeon).", "Our DFT code, DD-RSH-CAM's screened stand-in single point with band energies (3 atoms, 240 k-points, bands at 5 k-points): 48 s on 16 vCPUs (AMD EPYC).", "Our DFT code, r²SCAN single point, 2 runs (3 atoms): 4 s (144 k-points) and 5 s (576 k-points) on 4 vCPUs (AMD EPYC).", "Our DFT code, r²SCAN single point with band energies, 4 runs (3 atoms): from 4 s (320 k-points, bands at 36 k-points) to 6 s (320 k-points, bands at 192 k-points) on 4 vCPUs (AMD EPYC), summing to 19 s.", "Our DFT code, HSE06 single point with band energies (3 atoms, 240 k-points, bands at 5 k-points): 42 s on 16 vCPUs (AMD EPYC).", "Our DFT code, r²SCAN DFPT Γ-point phonons, permittivity and Born charges with their ground state (3 atoms, 320 k-points, 320-point k-mesh for the density and further k-points of its own for the field's response): 48 s on 4 vCPUs (AMD EPYC).", "pydefect, finite-size charge corrections, 15 runs: 2 to 3 s each on 4 vCPUs (AMD EPYC), summing to 36 s.", "Its runs, timed or not, include those on the perfect crystal, and the semilocal search for the defect's structures."]}}